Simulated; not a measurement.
{"property": "XPS core-level shifts at a defect", "host": "β-Si₃N₄", "formula": "Si3N4", "space_group": "P6_3/m", "defect": "C on a site of N next to O on a site of N", "symbol": "C_N–O_N(0)", "charge": 0, "series": ["Core-level shifts of C in β-Si₃N₄", "Core-level shifts of O in β-Si₃N₄", "Core-level shifts of the host's atoms around a guest on a site of N next to O on a site of N in β-Si₃N₄"], "method": "Every value is calculated by DFT, and not measured, in the plane-wave PAW program VASP 6.6.1. The cell has 168 sites, on a lattice from r²SCAN in our DFT code, with one mean-value k-point, a cutoff of 410 eV and the PAW files C, N, O and Si_GW. The start is the lowest state of this charge in an earlier search of many sites, shapes and spins, in r²SCAN and HSE06. Its relaxation is in the meta-GGA r²SCAN, as a closed shell. That state's bonds, charges and core levels are used to choose at most three atoms, within 5.5 Å of the defect. On that structure, r²SCAN, the screened hybrid HSE06 and the GGA PBEsol give each one's binding energy as the difference of two total energies (ΔSCF), without and with a whole core hole. Its electron leaves the cell, the valence electrons relax, and the atoms and the other core electrons are held. The hole has no spin, and there is no spin–orbit coupling. Such an energy holds a constant of the PAW file, so only its shift is given, from a reference in the same supercell. Our own code aligns each cell with the perfect one by its far atoms' core levels, and takes out the potential of a charged defect's images, as Kumagai and Oba's point charges (Phys. Rev. B 89, 195205) in the crystal's calculated static permittivity. Bader charges are from critic2, with the smooth valence density summed in the whole density's basins, so they can differ from all-electron ones. The warm-ups start from neutral atoms' density, which in a charged cell draws a harmless warning from VASP's mixer (BRMIX).", "definitions": "A positive shift is to a higher binding energy. It's that between two peaks of one sample, with one Fermi level, in the limit of few defects. A defect that moves the Fermi level also moves all the peaks together, which isn't counted. A charged defect's own potential is counted, with no screening by free carriers or by a nearby defect of the other sign. The initial-state part is from the Kohn–Sham core level in the ground state, and the screening part is the rest, which is negative where the electrons screen the hole better than at the reference. The final state is the one that an SCF with a closed shell reached, and there are no satellites, widths or intensities. Few atoms lie beside a dilute defect, so a shift doesn't show that its peak could be seen. A small v is a vacancy.", "lab_check": "This method missed its lab check, whose mark was a mean miss of 25%. On 36 shifts of a host's atom with one or two known bonds changed, r²SCAN's mean miss was 0.63 eV, or 56% of the measured shifts' mean size (59% in HSE06 and 52% in PBEsol). Of the 34 that were measured at 0.3 eV or more, it gave 33 the right sign and 1 almost no shift, but it gave the smaller shift of Si–H in silicon the wrong sign. All are lines of O, C, Si, Ge or As, so no metal's line was checked, and none was measured at a lone defect in a bulk crystal. They are of the same bond at a surface, at an interface or in a film, where its strain, screening and charge differ. Our shift was too large in 13 of the 14 where our defect was charged (mostly O–H), and too small in 15 of the 22 where it was neutral. On 6 shifts between two forms of a guest, mostly in heavily doped or implanted samples, r²SCAN's mean miss was 2.55 eV (89%), with every sign right. Most of that miss is from two shifts in SiO₂ between forms of opposite charge, which it made about 2.5 times too large.", "known_error": "In our tests in r²SCAN, a cell about twice as large moved 35 shifts at 16 charged defects by a mean 0.02 eV (1.5% of their mean size) and at most 0.08, and 12 shifts at 6 neutral ones by a mean 0.04 eV (6%) and at most 0.15, at a deep defect in silicon. A cutoff of 600 eV with harder PAW files for the light elements moved 20 shifts by a mean 0.01 eV (0.7%). Like atoms' core levels in the perfect cells differ by up to 0.04 eV, and mostly by under 0.01, so a shift of under 0.1 eV means little. Searching 61 defects again, with three times the random moves, found a lower state at 7 of their 183 stable charges (4%).", "notes": ["In our tests on a few gas molecules, the frozen core of this PAW file for Si made Si 2p shifts about 10% larger than all-electron ΔSCF's in PySCF with bonds to F or Cl, and about 20% with bonds to O."], "lines": [{"line": "C 1s", "atom": "C1", "which": "the defect's own C", "neighbours_in_r²SCAN": "3 Si at 1.71 to 1.76 Å", "Bader_charge_in_r²SCAN_e": -2.75, "against": "the line of C_Si(0) in the same crystal", "shift_eV": {"r²SCAN": -8.15, "HSE06": -8.3, "PBEsol": -7.72}, "agreement_between_methods": "The three methods agree on the sign. They span 0.58 eV, or 7% of their mean size.", "parts_in_r²SCAN_eV": {"initial_state": -7.93, "screening": -0.22}, "alignment_and_images_included_in_r²SCAN_eV": 0.08, "reference_sites_in_r²SCAN": [{"neighbours": "4 N at 1.52 to 1.54 Å", "Bader_charge_e": 1.2}]}, {"line": "O 1s", "atom": "O2", "which": "the defect's own O", "neighbours_in_r²SCAN": "3 Si at 1.75 to 1.86 Å", "Bader_charge_in_r²SCAN_e": -1.69, "against": "the line of O_N(+1) in the same crystal", "shift_eV": {"r²SCAN": -0.84, "HSE06": -0.85, "PBEsol": -0.81}, "agreement_between_methods": "The three methods agree on the sign. They span 0.04 eV, or 5% of their mean size.", "parts_in_r²SCAN_eV": {"initial_state": -0.82, "screening": -0.02}, "alignment_and_images_included_in_r²SCAN_eV": -0.43, "reference_sites_in_r²SCAN": [{"neighbours": "3 Si at 1.80 Å", "Bader_charge_e": -1.69}]}, {"line": "Si 2p", "atom": "Si3", "which": "the Si whose bonds the defect changes most, or one of several such, which is on or near a site of its own, 1.7 Å from the nearest part of the defect", "neighbours_in_r²SCAN": "1 C at 1.71 Å, 2 N at 1.73 Å and 1 O at 1.86 Å", "Bader_charge_in_r²SCAN_e": 3.0, "against": "the line of Si in the perfect crystal", "shift_eV": {"r²SCAN": -0.29, "HSE06": -0.26, "PBEsol": -0.27}, "agreement_between_methods": "The three methods agree on the sign. They span 0.03 eV, or 11% of their mean size.", "parts_in_r²SCAN_eV": {"initial_state": -0.16, "screening": -0.13}, "alignment_and_images_included_in_r²SCAN_eV": 0.0, "reference_sites_in_r²SCAN": [{"neighbours": "4 N at 1.73 to 1.74 Å", "Bader_charge_e": 3.08}]}], "structure_in_r²SCAN": {"shape": "One C lies on a 3-fold site of N, with 3 Si at 1.71 to 1.76 Å. One O lies on a 3-fold site of N, with 3 Si at 1.75 to 1.86 Å. Those two atoms are 2.78 Å apart. The site of N that holds C is of kind 1 of 2, which has 3 Si at 1.73 to 1.74 Å in the perfect crystal. The site of N that holds O is of kind 2 of 2, which has 3 Si at 1.73 Å in the perfect crystal.", "largest_force_eV_per_Å": 0.02, "triplet_above_the_closed_shell_at_this_structure_and_k_point_eV": 4.73, "nearest_and_most_shifted_atoms": {"columns": "atom, x, y and z (Å from the defect's middle), Bader charge (e), and initial-state shift (eV; C 1s, N 1s, O 1s and Si 2p) from its own site in the perfect crystal, or for one of the defect's own atoms from its reference", "rows": ["C1 0.670 1.218 0.001 -2.75 -7.93", "O2 -0.670 -1.218 -0.001 -1.69 -0.82", "Si3 1.028 -0.453 0.000 +3.00 -0.16", "Si4 -0.875 -2.953 -0.001 +3.10 +0.74", "Si5 0.720 2.194 -1.457 +3.02 -0.84", "Si6 0.720 2.194 1.459 +3.02 -0.85", "Si7 -2.029 -0.069 0.000 +3.09 +0.87", "N8 -3.390 -1.144 0.000 -2.31 +0.26", "N9 0.721 -3.567 0.000 -2.31 +0.30", "N10 -1.675 -3.365 1.454 -2.31 +0.27", "N11 -1.675 -3.366 -1.456 -2.31 +0.28", "N12 1.752 -1.010 -1.468 -2.32 +0.02", "N13 1.753 -1.010 1.468 -2.32 +0.02", "N14 -0.663 3.263 -1.493 -2.31 -0.25", "N15 -0.663 3.263 1.496 -2.31 -0.25", "N16 -0.654 -1.149 2.868 -2.31 +0.12", "N17 2.121 3.249 1.469 -2.32 -0.26"]}, "references": {"C_Si(0)": "One C lies on a 4-fold site of Si, with 4 N at 1.52 to 1.54 Å.", "O_N(+1)": "One O lies on a 3-fold site of N, with 3 Si at 1.80 Å. The site of N that holds O is of kind 2 of 2, which has 3 Si at 1.73 Å in the perfect crystal."}, "primitive_cell_Å": ["0.0000 0.0000 -2.9061", "3.8027 -6.5865 0.0000", "-7.6055 0.0000 0.0000"], "supercell_matrix": [[0, 2, 1], [0, 1, -1], [-4, -1, 0]], "nearest_image_Å": 13.2}, "run_times": ["r²SCAN relaxation in VASP, with core levels and a triplet's single point, 2 runs (168 atoms): 621 to 727 s each on 16 vCPUs (AMD EPYC).", "r²SCAN relaxation of the perfect cell in VASP, with core levels and Bader charges (168 atoms): 447 s on 16 vCPUs (AMD EPYC).", "r²SCAN relaxation in VASP, with core levels, a triplet's single point and Bader charges (168 atoms): 821 s on 16 vCPUs (AMD EPYC).", "r²SCAN single point in VASP, and its Bader charges in critic2, 4 runs (168 atoms): 226 to 313 s each on 16 vCPUs (AMD EPYC).", "r²SCAN single points without a core hole and with each, in VASP, from a semilocal warm-up, 5 runs (168 atoms): 317 to 740 s each on 16 vCPUs (AMD EPYC, Intel Xeon).", "HSE06 single point without a core hole, in VASP, from a semilocal warm-up, 4 runs (168 atoms): 684 to 1,081 s each on 16 vCPUs (AMD EPYC, Intel Xeon).", "HSE06 single point with a core hole, in VASP, from a semilocal warm-up, 8 runs (168 atoms): 553 to 1,046 s each on 16 vCPUs (AMD EPYC, Intel Xeon).", "PBEsol single points without a core hole and with each, in VASP, from a semilocal warm-up, 5 runs (168 atoms): 148 to 436 s each on 16 vCPUs (AMD EPYC, Intel Xeon).", "PBEsol single point without a core hole, in VASP, from a semilocal warm-up (168 atoms): 168 s on 16 vCPUs (AMD EPYC)."]}